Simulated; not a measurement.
{"formula": "La3Co2In7", "space_group": "Cmmm", "property": "relaxed structure and formation energy", "method": {"name": "r²SCAN", "program": "dft", "known_error": "On magnetic metals in our tests, it missed measured formation enthalpies by 0.08 eV per atom and volumes by 2% on average. Its competing phases and elements may have used any of our builds. Put on one zero, their energies agreed within 0.13 meV per atom in nine of ten, but about one magnetic run in fifty ended in another state."}, "notes": ["A learned potential took the relaxation's first steps, and DFT finished it. No distortion of lower symmetry was looked for, except any that an order of spins or orbitals brings, so the crystal may be unstable against one.", "The hull is built from a list of measured and predicted phases of these elements, in the same method. Most of those were relaxed by a learned potential and then loosely by DFT, which in a few left the potential's cell as it was.", "In our tests the cohesive energies of 22 transition metals missed by 0.4 eV per atom on average, and a compound carries its elements' errors in proportion.", "The states at the Fermi level are averaged over about 0.1 eV.", "A label such as La1 counts that element's sites, in the structure's order.", "The formation energy is relative to double hcp La, ferromagnetic fcc Co (lower in r²SCAN than its usual form) and tetragonal In.", "Our list of phases has no other structure of this formula, so none was compared.", "r²SCAN puts the magnetic metals Cr, Fe and Co too low in energy beside many of their compounds, so one that has been made can seem unstable, most of all where that element is among its competing phases. In our tests, the formation energies of CoSb, Co₂P, Zr₂Co, HfCo₂, FeGe, FeSi and Cr₃Si lay about 0.1 to 0.2 eV per atom above measured ones, but those of Pt's alloys with Cr or Fe (CrPt₃, FePt, FePt₃ and Fe₃Pt) lay about as far below.", "r²SCAN can give a metal moments that are too large, or that the real one lacks, and can choose the wrong order."], "caution": "Some of these results are doubtful; see the notes after them.", "structure": {"cell": {"a": 4.648, "b": 28.15, "c": 4.63}, "sites": [["La", "2a", 0, 0, 0], ["La", "4j", 0, 0.3195, 0.5], ["Co", "4i", 0, 0.1298, 0], ["In", "2c", 0.5, 0, 0.5], ["In", "4i", 0, 0.2204, 0], ["In", "4i", 0, 0.4123, 0], ["In", "4j", 0, 0.0871, 0.5]], "relaxed_in": "r²SCAN", "before_relaxation": {"source": "a calculated one from the Open Quantum Materials Database", "space_group": "Cmmm", "cell": {"a": 4.672, "b": 27.719, "c": 4.666}, "sites": [["La", "2a", 0, 0, 0], ["La", "4j", 0, 0.3189, 0.5], ["Co", "4i", 0, 0.1273, 0], ["In", "2c", 0.5, 0, 0.5], ["In", "4i", 0, 0.2185, 0], ["In", "4i", 0, 0.411, 0], ["In", "4j", 0, 0.0894, 0.5]]}}, "values": {"formation_energy_eV_per_atom": -0.411, "energy_above_hull_meV_per_atom": 124, "cohesive_energy_eV_per_atom": 3.58, "band_gap_eV": 0.0, "states_at_fermi_level_per_eV_per_atom": 0.44, "unenhanced_sommerfeld_coefficient_mJ_per_K2_per_mol_of_atoms": 1.05, "density_g_per_cm3": 7.34, "volume_Å3_per_atom": 25.25, "magnetic_order": "antiferromagnetic", "kind_of_order_is_decided_in_this_method": true, "net_moment_μB_per_formula_unit": 0.0, "dimensions_of_bonding": 3, "is_polar": false, "nearest_neighbours_Å": {"Co–In": 2.55, "La–In": 3.28}, "neighbours": {"La1": "12 In (4 at 3.28, 4 at 3.37 and 4 at 3.39 Å)", "La2": "10 In at 3.47 to 3.63 Å and 4 Co at 3.58 Å", "Co": "5 In (1 at 2.55 and 4 at 2.61 Å) and 5 La (4 at 3.58 and 1 at 3.65 Å)", "In1": "4 La at 3.28 Å and 8 In (4 at 3.38 and 4 at 3.39 Å) [cuboctahedron]", "In2": "1 Co at 2.55 Å, 2 In at 2.86 Å and 6 La (4 at 3.47 and 2 at 3.63 Å)", "In3 and In4": "2 Co at 2.61 Å (125 to 126° apart), 6 In at 3.28 to 3.39 Å and 4 La at 3.37 to 3.51 Å [distorted cuboctahedron]"}, "lowest_mixture_of_other_formulas": [{"formula": "LaIn2", "space_group": "Imma", "share_of_atoms": 0.5, "formation_energy_eV_per_atom": -0.67, "structure_is_from": "the Materials Project"}, {"formula": "LaIn3", "space_group": "P6_3/mmc", "share_of_atoms": 0.333, "formation_energy_eV_per_atom": -0.598, "structure_is_by_analogy": true}, {"formula": "Co", "share_of_atoms": 0.167}], "energy_above_that_mixture_meV_per_atom": 124}, "notes_on_the_results": {"notes": ["In its magnetic order, a distortion shifts atoms by up to 0.02 Å, which is averaged out in the structure that is given."]}, "run_times": {"relaxation_and_ground_state": ["The learned potential PET-OMat, first guess at the structure, which DFT may not use (12 atoms): 7 s on 4 vCPUs (Intel Xeon).", "r²SCAN single point, 5 runs (12 atoms): from 14 s (120 k-points, light settings) to 62 s (120 k-points, spin-polarised, light settings) on 4 vCPUs, summing to 2.4 min.", "r²SCAN single point, 18 runs (spin-polarised): from 8 s (12 atoms, 160 k-points, light settings) to 92 s (24 atoms, 180 k-points) on 16 vCPUs, summing to 11 min.", "r²SCAN relaxation, 3 runs (spin-polarised): from 29 s (12 atoms, 120 k-points, 6 steps) to 3.9 min (24 atoms, 72 k-points, 6 steps) on 16 vCPUs (Intel Xeon), summing to 5.8 min.", "r²SCAN single point with band energies (24 atoms, 180 k-points, bands at 133 k-points, spin-polarised): 4.8 min on 16 vCPUs (Intel Xeon).", "Together these used 5.8 vCPU-hours."]}}